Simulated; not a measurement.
{"formula": "Y2Mn2Co15", "space_group": "R-3m", "property": "orbital make-up of the electronic states", "method": {"name": "r²SCAN, with Löwdin's projections of the states", "program": "our DFT code", "known_error": "In our tests on 61 crystals, our DFT code and VASP agreed within 0.05 eV on a centre and 1 point on a share nine times in ten, but another choice of orbitals often changes a share by 10 to 60% of itself, and typically moves a centre by 0.1 eV, or by 0.3 for an early metal's d and 0.7 for a metal's p."}, "notes": ["Our DFT code projects the states on free atoms' orbitals, made orthogonal by Löwdin's method, and our own script averages over energy, so counts and shares are approximate.", "A shell's centre is the mean energy of the middle 80% of its filled states, over all its element's atoms, and its marks are the means around their 10% and 90% points. Its count includes its share of the bonds, so a formally empty shell has one too.", "Energies are from the Fermi level, and states are counted down to −12 eV, or −17 for Y 4d. A shell may have gaps between its marks, so its centre is a mean and needn't be a level. Weight in a distant band can pull a mark far out, and the centre too.", "Densities of states are of both spins, and are converged to about 5%, except beside narrow peaks and in dips. Those at the Fermi level are averaged over about 0.1 eV, so beside a steep edge they take in its tail.", "The rest of the states lies in shells that aren't named, such as most elements' outer s, or in no orbital, as between the atoms. Most metals' empty p shells aren't projected on, so their neighbours' counts and shares take in part of that weight.", "The d shell of Y is wide enough to take in part of the neighbours' states, so its weight in the filled states and at the Fermi level can be too high.", "The remaining notes are on the crystal's structure and ground state.", "r²SCAN puts the magnetic metals Cr, Fe and Co too low in energy beside many of their compounds, so one that has been made can seem unstable, most of all where that element is among its competing phases.", "r²SCAN can give a metal moments that are too large, or that the real one lacks, and can choose the wrong order."], "structure": {"cell": {"a": 8.345, "c": 12.166}, "sites": [["Y", "6c", 0, 0, 0.3497], ["Mn", "6c", 0, 0, 0.1047], ["Co", "9d", 0.5, 0, 0.5], ["Co", "18f", 0.2847, 0, 0], ["Co", "18h", 0.1648, 0.8352, 0.4837]], "relaxed_in": "r²SCAN", "starting_structure": "a calculated one from the Alexandria database"}, "values": {"filled_shells": {"Y 4d": {"electrons_per_atom": 2.3, "centre_eV": -2.71, "lower_mark_eV": -5.2, "upper_mark_eV": -0.6}, "Mn 3d": {"electrons_per_atom": 5.7, "centre_eV": -2.55, "lower_mark_eV": -4.7, "upper_mark_eV": -1.1}, "Co 3d": {"electrons_per_atom": 7.8, "centre_eV": -2.73, "lower_mark_eV": -4.6, "upper_mark_eV": -1.0}}, "states_at_the_fermi_level_per_eV_per_atom": 0.58, "mean_states_per_eV_per_atom_in_ranges_from_the_fermi_level": {"−1.5 to 0 eV": 0.93, "−0.3 to 0 eV": 0.71, "0 to 0.3 eV": 0.64, "0 to 1.5 eV": 1.02}, "shares_at_the_fermi_level_percent": {"Co 3d": 74, "Y 4d": 6, "Mn 3d": 5, "the rest": 15}, "states_at_the_fermi_level_per_eV_per_atom_of_its_element": {"Y 4d": 0.33, "Mn 3d": 0.26, "Co 3d": 0.55}}, "ground_state": {"method": "r²SCAN", "program": "our DFT code", "energy_above_hull_meV_per_atom": 2, "magnetic_order": "ferromagnetic"}, "notes_on_the_results": {"notes": ["Within 1.5 eV of the Fermi level the density of states, per eV and atom and averaged over about 0.1 eV, is highest (1.91) at the lower end of that range. Within 1.5 eV of the Fermi level it is lowest (0.58) at the Fermi level."]}, "run_times": {"this_property": ["Our DFT code, r²SCAN single point with density of states (19 atoms, 6×6×6 k-mesh, 11×11×11 k-mesh for the density of states, spin-polarised): 98 s on 16 vCPUs (AMD EPYC)."]}}